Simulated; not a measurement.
{"property": "how strain changes a hop's barrier", "host": "4H-SiC", "formula": "SiC", "defect": "Al on a site of Si paired with a vacancy of Si", "symbol": "Al_Si–v_Si", "method": "Plane-wave PAW DFT, in a supercell of 160 sites with one k-point away from Γ, Gaussian smearing of 0.01 eV and no symmetry, at 0 K and without vibrations, dispersion or spin–orbit coupling. The starts are the lowest form and the highest saddle of the lowest path for long-range travel that a search with elastic bands had found in r²SCAN, without strain and with an older build. That path keeps the vacancy within 4.4 Å of the guest. r²SCAN relaxed the atoms to 0.005 eV/Å without strain, and to 0.01 at each strain of the series. The saddle, to twice those forces, came from a minimum-mode search that tested its curvature and order once but not its ends, and was mostly followed by relaxations across that mode and our own Newton steps along it. HSE06 and PBEsol each moved the atoms again, without strain. Each method has its own lattice and elastic constants, and its cutoff's middle is 450 eV in r²SCAN, 390 eV in HSE06 and 390 eV in PBEsol. Each relaxed cell was searched for lower electronic states, with an open shell's net spin held. A strained one starts from the unstrained structure and magnetic order, so another form may come lower under strain. Dipoles come from the stress less the perfect supercell's, averaged over the defect's own symmetry. Charged formation energies have Kumagai and Oba's correction, with r²SCAN's static permittivity and its slope in the strain. Their dipoles take the band edge's own slope, in place of the program's estimated offset. A barrier is a plain difference of energies.", "known_error": "This kind missed its check against measurements. The main methods missed five measured migration volumes, all small, by 93% of their mean size on average. Only one was in a host with a gap, germanium, where r²SCAN has the right sign but over twice the size. No saddle's anisotropy was checked. A migration volume can depend on the supercell's size, mostly in oxides and Ge. In r²SCAN a larger supercell changed 13 of 77 migration volumes by over 10% and 0.5 Å³, with a median of 19% among those. Ten of them were among the 32 in oxides, and two among the five in Ge.", "definitions": "Strain and stress are positive in tension. The conventional cell's a lies along x and its b in the plane of x and y, and tensors are listed as xx, yy, zz, yz, xz and xy. The elastic dipole is minus the formation energy's slope in the strain, with the atoms' chemical potentials fixed. The relaxation volume is that energy's slope in the pressure, where 1 Å³ is 6.24 meV/GPa. It's the crystal's change of volume at a fixed number of sites. An atom's listed neighbours are only its nearest, and may leave out bonds that are over about a tenth longer. So these volumes and the series leave out the new site that a vacancy's atom may take elsewhere, which its formation volume and enthalpy would include. A charged defect's values depend on where its electrons go, and have the Fermi level tied to the valence band's top unless they name the conduction band. Where a strain splits either edge, dipoles and slopes take its mean. The barrier is the saddle's energy over the lowest form's, which needn't lie beside it, and leaves out the defect's formation. The migration dipole is the saddle's less the mean over the lowest form's orientations, and a positive migration volume means that pressure raises the barrier. Under biaxial strain the crystal is a film on the named plane with a free face, and under uniaxial stress a bar along the named direction with free sides, both by linear elasticity. Slopes are for the printed orientation under each equivalent plane or direction. The series takes at each sign the one that lowers the energy most, as if the defect could turn, and does so for the form and the saddle separately, so it gives the easiest copy of this hop, which needn't be enough for long-range travel. The barrier's slopes hold only while a strain splits the lowest form's orientations by less than kT.", "notes": ["Another saddle on the path lay within 0.15 eV of this one, and could become the highest under strain.", "Another path's top lay within 0.15 eV of this saddle, and could come lower under strain.", "This charge needn't be the stable one at a given Fermi level.", "The series changes the barrier by more than the margin at which the search met another form. No such rival was strained, so at the larger strains this needn't be the barrier to travel.", "Without strain, one such path runs only within one plane, or any equivalent one, and the search found none as low that spreads further.", "All the methods share a supercell and k-point that needn't have the host's symmetry. Where an unpaired electron has nearly equal orbitals to choose from, that can pick one or turn the dipole."], "host_crystal": {"space_group": "P6_3mc", "a_b_c_Å": {"r²SCAN": [3.078, 3.078, 10.077], "HSE06": [3.073, 3.073, 10.056], "PBEsol": [3.078, 3.078, 10.075]}, "volume_per_atom_Å3": {"r²SCAN": 10.33, "HSE06": 10.28, "PBEsol": 10.33}, "bulk_modulus_GPa": {"r²SCAN": 227, "HSE06": 233, "PBEsol": 222}, "elastic_constants_in_r²SCAN_GPa": {"C11": 524, "C12": 108, "C13": 51, "C33": 573, "C44": 172, "C66": 208}, "band_gap_eV": {"r²SCAN": 2.61, "HSE06": 3.15, "PBEsol": 2.12}, "gap_under_pressure_meV_per_GPa": {"r²SCAN": 2.2, "HSE06": 2.4, "PBEsol": 1.1}}, "lowest_form": {"charge": -1, "net_spin_μB": 2, "structure_in_r²SCAN": {"point_group_within_0.04_Å": "1", "in_words": "One Al has 3 C at 1.99 to 2.03 Å, and lies 0.23 Å from a site of Si, which in the perfect crystal has 4 neighbours at a mean 1.89 Å. One C has 3 C at 1.58 Å, and lies 0.45 Å from a site of Si, which in the perfect crystal has 4 neighbours at a mean 1.89 Å. A site of C, which in the perfect crystal has 4 neighbours at a mean 1.89 Å, is empty, with 1 Al at 1.67 Å, 2 Si at 1.85 Å and 1 C at 2.33 Å from its middle. The largest moments, in μB, are 0.49 on C, 0.25 on Si, 0.23 on Si and 0.10 on Al.", "nearest_atoms_Å": ["C 1.74 -0.49 0.35", "Al -1.57 -0.13 0.09", "C 1.43 -1.88 -0.34", "C 1.46 -0.32 1.90", "C 2.79 0.47 -0.33", "Si -0.25 2.35 0.22", "Si -0.25 0.58 -2.29", "C -3.30 0.68 -0.48", "C -1.67 -2.06 -0.47", "C -1.67 -0.26 2.11"]}, "Bader_charges_and_volumes_in_r²SCAN": "Al +2.26 e and 5.3 Å³; C -0.10 e and 9.1 Å³; the perfect host's C -2.89 e and 16.4 Å³; the perfect host's Si +2.89 e and 4.2 Å³", "elastic_dipole_eV": {"r²SCAN": [-6.5, -10.9, -4.9, 0.5, 8.6, -10.3], "HSE06": [-6.9, -11.2, -5.5, 0.5, 8.7, -10.2], "PBEsol": [-7.6, -11.6, -5.6, 0.2, 7.8, -9.3]}, "relaxation_volume_Å3": {"r²SCAN": -5.2, "HSE06": -5.4, "PBEsol": -6.0}, "relaxation_volume_with_the_Fermi_level_at_the_conduction_band_Å3": {"r²SCAN": -5.6, "HSE06": -5.8, "PBEsol": -6.2}}, "saddle": {"charge": -1, "net_spin_μB": 2, "structure_in_r²SCAN": {"point_group_within_0.04_Å": "1", "in_words": "One Al has 4 C at 1.97 to 2.00 Å, and lies on a site of Si, which in the perfect crystal has 4 neighbours at a mean 1.89 Å. One Si lies between the sites, with 1 C at 1.80 Å, 1 C at 2.02 Å and 1 Si at 2.43 Å. A site of Si, which in the perfect crystal has 4 neighbours at a mean 1.89 Å, is empty, with 4 C at 1.85 to 2.08 Å from its middle. A site of Si, which in the perfect crystal has 4 neighbours at a mean 1.89 Å, is empty, with 4 C at 1.91 to 2.10 Å from its middle. The largest moments, in μB, are 0.56 on C, 0.54 on C, -0.50 on C and 0.18 on C.", "nearest_atoms_Å": ["Si 0.70 0.48 0.06", "Al -2.24 -0.75 -0.85", "C 0.77 -0.95 1.14", "C -0.64 0.30 -1.43", "C -0.76 1.86 0.88", "C 2.32 1.89 0.90", "C 2.32 0.26 -1.44", "C -2.30 -0.78 1.12", "C -2.30 -2.61 -1.51", "C -3.88 0.18 -1.51", "C 0.76 -2.73 -1.53", "C 0.77 1.00 3.76", "Si -0.85 2.05 -0.96"]}, "Bader_charges_and_volumes_in_r²SCAN": "Al +2.40 e and 4.1 Å³; Si +2.53 e and 5.7 Å³", "elastic_dipole_eV": {"r²SCAN": [-0.2, 16.4, 7.1, -11.6, 0.0, 1.0], "HSE06": [-0.5, 17.1, 7.3, -11.8, -0.1, 1.1], "PBEsol": [-1.5, 14.3, 4.7, -12.3, 0.1, 0.9]}, "relaxation_volume_Å3": {"r²SCAN": 5.5, "HSE06": 5.5, "PBEsol": 4.2}, "relaxation_volume_with_the_Fermi_level_at_the_conduction_band_Å3": {"r²SCAN": 5.1, "HSE06": 5.1, "PBEsol": 4.0}}, "hop": {"largest_moves_between_its_ends": "Si by (0.0, -1.8, -2.5) Å", "barrier_eV": {"r²SCAN": 4.68, "HSE06": 5.39, "PBEsol": 5.37}, "migration_dipole_eV": {"r²SCAN": [8.4, 25.1, 12.0, -11.6, 0.0, 1.0], "HSE06": [8.6, 26.2, 12.8, -11.8, -0.1, 1.1], "PBEsol": [8.1, 23.9, 10.3, -12.3, 0.1, 0.9]}, "migration_volume_Å3": {"r²SCAN": 10.7, "HSE06": 10.9, "PBEsol": 10.2}, "slopes_of_the_barrier": {"meV_per_%_of_biaxial_strain": {"(0 0 1)": {"r²SCAN": -314, "HSE06": -322, "PBEsol": -297}}, "meV_per_%_of_strain_under_uniaxial_stress": {"[1 0 0]": {"r²SCAN": -26, "HSE06": -21, "PBEsol": -20}, "[1 1 0]": {"r²SCAN": -186, "HSE06": -192, "PBEsol": -173}, "[0 1 0]": {"r²SCAN": -165, "HSE06": -169, "PBEsol": -155}}}, "classical_rates_with_an_assumed_prefactor_of_1e13_per_s": {"at_400_°C": {"log10_of_hops_per_s": {"r²SCAN": -22.1, "HSE06": -27.4, "PBEsol": -27.2}, "factor_at_1_GPa_of_pressure": {"r²SCAN": 0.32, "HSE06": 0.31, "PBEsol": 0.34}, "range_of_the_methods_in_decades": 5.3}, "at_1000_°C": {"log10_of_hops_per_s": {"r²SCAN": -5.5, "HSE06": -8.4, "PBEsol": -8.2}, "factor_at_1_GPa_of_pressure": {"r²SCAN": 0.54, "HSE06": 0.54, "PBEsol": 0.56}, "range_of_the_methods_in_decades": 2.8}}}, "agreement_of_the_methods": "Each of the defect's volumes and slopes has 3 methods. Of the 9 that aren't close to zero, they agree on every sign, and their range is a median 10% of the largest size.", "series_in_r²SCAN": {"hydrostatic_pressure": {"volume_change_%": [-1.5, 0.0, 1.5], "pressure_GPa": [3.51, 0.0, -3.3], "lowest_form": {"mean_distance_from_Al_to_its_3_nearest_C_Å": [2.001, 2.01, 2.017]}, "saddle": {"mean_distance_from_Al_to_its_4_nearest_C_Å": [1.976, 1.986, 1.997], "mean_distance_from_an_empty_site_of_Si_to_its_neighbours_less_any_that_has_left_its_site_Å": [1.964, 1.984, 2.003]}, "barrier_eV": [4.912, 4.684, 4.456]}, "biaxial_strain_on_(0 0 1)": {"strain_%": [-2.0, -1.0, 0.0, 1.0, 2.0], "stress_GPa": [-13.58, -6.51, 0.0, 5.98, 11.45], "volume_change_per_unit_strain": 1.82, "lowest_form": {"mean_distance_from_Al_to_its_3_nearest_C_Å": [1.992, 2.001, 2.01, 2.015, 2.017]}, "saddle": {"mean_distance_from_Al_to_its_4_nearest_C_Å": [1.96, 1.973, 1.986, 2.0, 2.013], "mean_distance_from_an_empty_site_of_Si_to_its_neighbours_less_any_that_has_left_its_site_Å": [1.94, 1.962, 1.984, 2.008, 2.038]}, "barrier_eV": [5.32, 5.001, 4.684, 4.375, 4.074]}, "uniaxial_stress_along_[1 0 0]_unless_another_is_named": {"strain_%": [-1.0, 0.0, 1.0], "stress_GPa": [-5.12, 0.0, 4.86], "volume_change_per_unit_strain": 0.73, "lowest_form": {"direction": ["[1 1 0]", null, "[0 1 0]"], "mean_distance_from_Al_to_its_3_nearest_C_Å": [2.007, 2.01, 2.016]}, "saddle": {"direction": ["[1 0 0]", null, "[1 1 0]"], "mean_distance_from_Al_to_its_4_nearest_C_Å": [1.981, 1.986, 1.993], "mean_distance_from_an_empty_site_of_Si_to_its_neighbours_less_any_that_has_left_its_site_Å": [1.974, 1.984, 1.993]}, "barrier_eV": [4.831, 4.684, 4.587]}}, "run_times": ["r²SCAN relaxation and search for lower states of the perfect supercell, in the DFT code (160 atoms): 68 s on 8 vCPUs (AMD EPYC).", "r²SCAN relaxation and search for lower states, in the DFT code (159 atoms): 243 s on 8 vCPUs (AMD EPYC).", "r²SCAN relaxations and searches for lower states under strain of the perfect supercell, in the DFT code, 5 runs (160 atoms): 83 to 167 s each on 8 vCPUs (AMD EPYC).", "r²SCAN relaxations and searches for lower states under strain, in the DFT code (159 atoms): 843 s on 8 vCPUs (AMD EPYC).", "r²SCAN saddle search and search for lower states, in the DFT code (159 atoms): 1,021 s on 8 vCPUs (AMD EPYC).", "r²SCAN saddle searches and searches for lower states under strain, in the DFT code (159 atoms): 1,457 s on 8 vCPUs (AMD EPYC).", "HSE06 relaxation and search for lower states of the perfect supercell, in the DFT code (160 atoms): 23 s on one H100.", "HSE06 relaxation and search for lower states, in the DFT code (159 atoms): 466 s on 8 vCPUs (AMD EPYC).", "HSE06 saddle search and search for lower states, in the DFT code (159 atoms): 4,255 s on 8 vCPUs (AMD EPYC).", "PBEsol relaxation and search for lower states of the perfect supercell, in the DFT code (160 atoms): 33 s on 8 vCPUs (AMD EPYC).", "PBEsol relaxation and search for lower states, in the DFT code (159 atoms): 96 s on 8 vCPUs (Intel Xeon).", "PBEsol saddle search and search for lower states, in the DFT code (159 atoms): 122 s on 8 vCPUs (AMD EPYC)."]}